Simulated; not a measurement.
{"formula": "PbUO4", "space_group": "Pbcm", "property": "point defect", "of": {"defect": "N on O's site", "site": ["O", "4d", 0.1357, 0.0395, 0.25]}, "method": {"name": "r²SCAN supercell at one k-point, searched from several starting structures in PBEsol, corrected for its size, and set against HSE06's band edges", "program": "VASP 6.6.1, with our DFT code for the band edges and the permittivity, and pydefect 0.10.1 for the correction", "known_error": "Twenty-four acceptors' levels were 0.26 eV from measured ones on average, and mostly too deep; formation energies were 0.5 eV off for Schottky and Frenkel pairs, nearly all in halides, and a like calculation of neutral oxygen vacancies was 0.8 eV off."}, "notes": ["The band edges are HSE06's, by our DFT code, 3.1 eV apart. Aligned by the mean electrostatic potential, HSE06's valence-band top lies 0.54 eV below r²SCAN's, and its conduction-band bottom 0.92 eV above r²SCAN's, whose gap is 1.68 eV with the supercell's settings. These values leave out spin–orbit coupling, which narrows the ground state's gap by 0.31 eV. Unless it is said below, a deep level stays put while those edges move, so its depth changes by that edge's shift.", "Only the nearest neighbours are listed, so longer bonds may be left out.", "The remaining notes are on the crystal's structure and ground state.", "Where empty 5f levels set the gap, that in r²SCAN can be far narrower than a hybrid functional's, and we haven't tested it against measurement.", "With spin–orbit coupling a gap in r²SCAN is usually too narrow, so it needn't be nearer the real one than the gap without."], "caution": "Some of these results are doubtful; see the notes after them.", "values": {"stable_charges": null, "transition_levels": null, "formation_energy_with_fermi_level_at_valence_band_top_eV": null, "formation_energy_with_fermi_level_in_mid_gap_eV": null}, "structure": {"cell": {"a": 5.586, "b": 7.98, "c": 8.248}, "sites": [["Pb", "4d", 0.4947, 0.2049, 0.25], ["U", "4a", 0, 0, 0], ["O", "4c", 0.8425, 0.25, 0], ["O", "4d", 0.1357, 0.0395, 0.25], ["O", "8e", 0.2963, 0.0863, 0.5782]], "relaxed_in": "r²SCAN", "starting_structure": "a calculated one from the Materials Project"}, "ground_state": {"method": "r²SCAN", "program": "our DFT code", "energy_above_hull_meV_per_atom": 0, "magnetic_order": "none"}, "notes_on_the_results": {"notes": ["Charges from +1 to −1 were calculated, in a supercell of 48 atoms whose images lie 9.7 Å apart. There, at one mean-value k-point, away from Γ, VASP relaxed eleven defect structures with PBEsol, and then, with r²SCAN, the best at each charge that the defect held. A relaxation stops, often at its first step in the second functional, once it is predicted to gain under 4 meV more in the first or 8 meV in the second, and that gain is counted. One that runs out of steps may have up to 50 meV left. The size correction (after Kumagai and Oba) uses a static permittivity of 24 to 52 by axis. Of three sites it is on the one that is lowest at a charge of −1, by 0.04 and 0.08 eV in PBEsol. Its other charges were started only there, and on another site its levels may differ.", "The defect's levels aren't settled, since at a charge of +1 the whole cell rearranged. Started from the same rearrangement, the perfect supercell gains nothing that matters in PBEsol, so the rearrangement is the defect's own, and reaches too far for this cell.", "The study goes on without counting those runs of the defect, so none of the numbers below is settled. As the Fermi level rises through the gap, the defect's charge goes from +1 to 0, then −1. (+1/0) lies 0.69 eV above the valence-band top and 2.45 eV below the conduction-band bottom. (0/−1) lies 0.75 eV above the valence-band top and 2.38 eV below the conduction-band bottom. A missing state could only deepen the acceptor level.", "At a charge of −1, it has 2 U at 2.17 Å and 1 Pb at 2.34 Å, where O had 2 U at 2.22 Å and 1 Pb at 2.40 Å. At a charge of 0, with one unpaired electron and 53% of the atoms' spin on one N, it has 2 U at 2.25 Å and 1 Pb at 2.37 Å, where O had 2 U at 2.22 Å and 1 Pb at 2.40 Å. At a charge of +1, it has 2 Pb at 2.21 to 2.59 Å and 2 U at 2.40 Å, where O had 2 U at 2.22 Å and 1 Pb at 2.40 Å, and lies 0.5 Å off the site.", "Formation energy, not settled: 3.29 eV with the Fermi level in mid-gap (3.42 eV at the valence-band top and 1.73 eV at the conduction-band bottom), under the conditions of growth that favour the defect most, with chemical potentials, counted from the elements at 0 K, of −1.03 eV for N and −1.90 eV for O, in equilibrium with N₂ gas at 1000 K and 1 bar, solid Pb₃UO₆ from the Materials Project and solid Pb₃U₄O₁₃ (structure by analogy).", "At a charge of 0 the defect can capture an electron from the conduction-band bottom, which frees 2.38 eV. Its luminescence isn't settled, since its levels aren't, so these numbers are only for information. The atoms then move, by 3.2 amu^½ Å in mass-weighted distance, and give 0.61 eV to phonons, so the emission peaks at 1.78 eV. Of that relaxation, 0.31 eV is the correction for the cell's size, mostly for the ions' polarisation beyond it. The motion and its forces are only those within the cell. By the forces that set off that motion, the phonons' mean energy is 49 meV, and so the Huang–Rhys factor is 12. That makes the band 0.40 eV wide at half its height in the cold, and 0.47 eV at 300 K. The two states' parabolas cross 1.3 eV up, which is the classical barrier to capture without light. Any error in HSE06's gap passes into these energies.", "At a charge of +1 at least one starting structure didn't settle, or rearranged the whole cell, and is left out. Much of the conduction-band bottom lies on U, whose 5f levels r²SCAN misplaces, so the defect's levels are less sure than usual.", "These further numbers aren't settled. Another state at a charge of +1 isn't counted, since the whole cell rearranged. If it is counted, then by r²SCAN's own states, at +1, 0 and −1, (+1/−1) lies 0.91 eV above the valence-band top."]}, "run_times": {"this_property": ["Our DFT code, r²SCAN single point (24 atoms, 24 k-points): 27 s on 4 vCPUs (AMD EPYC).", "Our DFT code, HSE06 single point (24 atoms, 36 k-points): 97 s on 16 vCPUs (AMD EPYC).", "Our DFT code, r²SCAN single point with band energies (24 atoms, 54 k-points, bands at 4 k-points): 12 s on 4 vCPUs (AMD EPYC).", "Our DFT code, r²SCAN DFPT Γ-point phonons, permittivity and Born charges with their ground state (24 atoms, 48 k-points, 192-point k-mesh for the field's response in a reduced basis): 17 min on 16 vCPUs (AMD EPYC).", "pydefect, finite-size charge corrections, 18 runs: 2 to 4 s each on 4 vCPUs, summing to 45 s.", "Its runs, timed or not, include those on the perfect crystal, and any on an element, but not those behind its hull of competing phases."]}}